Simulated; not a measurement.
{"formula": "Ba3Au4Sb2", "space_group": "C2/m", "property": "orbital make-up of the electronic states", "method": {"name": "r²SCAN+rVV10, with Löwdin's projections of the states", "program": "our DFT code", "known_error": "In our tests on 61 crystals, our DFT code and VASP agreed within 0.05 eV on a centre and 1 point on a share nine times in ten, but another choice of orbitals often changes a share by 10 to 60% of itself, and typically moves a centre by 0.1 eV, or by 0.3 for an early metal's d and 0.7 for a metal's p."}, "notes": ["Our DFT code projects the states on free atoms' orbitals, made orthogonal by Löwdin's method, and our own script averages over energy, so counts and shares are approximate.", "A shell's centre is the mean energy of the middle 80% of its filled states, over all its element's atoms, and its marks are the means around their 10% and 90% points. Its count includes its share of the bonds, so a formally empty shell has one too.", "Energies are from the Fermi level, and states are counted down to −12 eV, or −17 for Ba 5p, Sb 5s and Sb 5p. A shell may have gaps between its marks, so its centre is a mean and needn't be a level. Weight in a distant band can pull a mark far out, and the centre too.", "Densities of states are of both spins, and are converged to about 5%, except beside narrow peaks and in dips. Those at the Fermi level are averaged over about 0.1 eV, so beside a steep edge they take in its tail.", "The rest of the states lies in shells that aren't named, such as most elements' outer s, or in no orbital, as between the atoms. Most metals' empty p shells aren't projected on, so their neighbours' counts and shares take in part of that weight.", "The empty d shell of Ba is projected on for the shares, and not for the counts.", "The d shell of Ba is wide enough to take in part of the neighbours' states, so its weight at the Fermi level can be too high.", "These states are calculated without spin–orbit coupling, which would split Au 5d, Ba 5p and Sb 5p."], "structure": {"cell": {"a": 12.272, "b": 4.754, "c": 9.494, "beta": 104.89}, "sites": [["Ba", "2a", 0, 0, 0], ["Ba", "4i", 0.3354, 0, 0.3303], ["Au", "4i", 0.0554, 0, 0.3899], ["Au", "4i", 0.2777, 0, 0.9434], ["Sb", "4i", 0.3894, 0, 0.7187]], "relaxed_in": "r²SCAN+rVV10", "starting_structure": "a calculated one from the Alexandria database"}, "values": {"filled_shells": {"Ba 5p": {"electrons_per_atom": 6.0, "centre_eV": -13.56, "lower_mark_eV": -13.7, "upper_mark_eV": -13.2}, "Au 5d": {"electrons_per_atom": 9.8, "centre_eV": -4.26, "lower_mark_eV": -5.3, "upper_mark_eV": -3.1}, "Sb 5s": {"electrons_per_atom": 1.8, "centre_eV": -9.06, "lower_mark_eV": -10.0, "upper_mark_eV": -3.9}, "Sb 5p": {"electrons_per_atom": 4.4, "centre_eV": -2.23, "lower_mark_eV": -5.3, "upper_mark_eV": -0.6}}, "states_at_the_fermi_level_per_eV_per_atom": 0.25, "mean_states_per_eV_per_atom_in_ranges_from_the_fermi_level": {"−1.5 to 0 eV": 0.58, "−0.3 to 0 eV": 0.32, "0 to 0.3 eV": 0.19, "0 to 1.5 eV": 0.38}, "shares_at_the_fermi_level_percent": {"Sb 5p": 35, "Ba 5d": 28, "Au 5d": 13, "Sb 5s": 1, "the rest": 23}, "states_at_the_fermi_level_per_eV_per_atom_of_its_element": {"Ba 5d": 0.21, "Au 5d": 0.071, "Sb 5s": 0.015, "Sb 5p": 0.39}}, "ground_state": {"method": "r²SCAN+rVV10", "program": "our DFT code", "energy_above_hull_meV_per_atom": 45, "magnetic_order": "none"}, "notes_on_the_results": {"notes": ["Within 1.5 eV of the Fermi level the density of states, per eV and atom and averaged over about 0.1 eV, is highest (1.02) at −0.90 eV. It stays above half of that from −1.48 to −0.68 eV. Within 1.5 eV of the Fermi level it is lowest (0.17) at +0.35 eV."]}, "run_times": {"this_property": ["Our DFT code, r²SCAN+rVV10 single point with density of states, 2 runs (9 atoms, 256 k-points, 1,575-point k-mesh for the density of states): 61 to 65 s each on 16 vCPUs (AMD EPYC).", "Of these, the runs added for the analysis of the shells (methods run: r²SCAN+rVV10) used 17 vCPU-minutes.", "Of these, the runs added for the analysis of the Fermi level (methods run: r²SCAN+rVV10) used 16 vCPU-minutes.", "A calculation may also rest on runs that weren't added for it."]}}